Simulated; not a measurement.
{"formula": "YCuZnAs2", "space_group": "P3m1", "property": "Seebeck coefficient against doping and temperature", "of": {"carriers": "holes"}, "method": {"name": "Boltzmann equation at a constant relaxation time, on r²SCAN's bands with spin–orbit coupling", "program": "The DFT code and BoltzTraP2 26.3.1", "known_error": "In our tests on six undoped semimetals at 300 K, it had the wrong sign in four, and missed the measured coefficients by 9 to 177 μV/K. In later tests with the DFT code on ScAs and WSi₂, whose bands overlap by over 1 eV, it had the right signs, and missed their small coefficients by up to 7 μV/K. In our tests on 18 doped crystals with gaps under 1 eV in r²SCAN, it missed 76 measured coefficients by 24 μV/K in the median, and nine in ten by under 100."}, "notes": ["BoltzTraP2 interpolated the bands from 486 k-points that symmetry leaves distinct, and misses further points near the edges by about 1 meV.", "The undoped values hang on the gap, and the coefficient above all on the assumption that electrons and holes have the same relaxation time.", "Each mass is that of one parabolic band with as many holes and the same conductivity or Seebeck coefficient. Those are of the holes alone, and count the undoped crystal's own among them.", "The values without an axis are for grains of all orientations side by side.", "While one sign of carrier conducts, the coefficient depends on how the relaxation time changes with energy, and not on its length. The second set of values has scattering in proportion to the density of states, which in doped crystals missed measurements by more, nearly always falling short, and sometimes had the wrong sign.", "Doping only moves the Fermi level in the static crystal's bands, which is crude at 10²¹ per cm³. Phonon drag and polarons are left out, and whether the crystal can be so doped or so heated isn't calculated."], "caution": "Some of these results are doubtful; see the notes after them.", "structure": {"cell": {"a": 4.092, "c": 6.717}, "sites": [["Y", "1a", 0, 0, 0], ["Cu", "1b", "1/3", "2/3", 0.3427], ["Zn", "1c", "2/3", "1/3", 0.6059], ["As", "1b", "1/3", "2/3", 0.731], ["As", "1c", "2/3", "1/3", 0.2377]], "relaxed_in": "r²SCAN", "starting_structure": "a calculated one from the Materials Project"}, "values": {"net_doping_per_cm3": [1e+18, 1e+19, 1e+20, 1e+21], "seebeck_coefficient_microvolt_per_K": {"300 K": [183, 152, 68, null], "600 K": [23, 124, 131, null], "900 K": [9, 43, 158, null]}, "seebeck_coefficient_with_scattering_by_density_of_states_microvolt_per_K": {"300 K": [190, 67, 17, null], "600 K": [128, 115, 46, null], "900 K": [103, 102, 75, null]}, "seebeck_coefficient_by_axis_microvolt_per_K": {"a": {"300 K": [201, 148, 63, null], "600 K": [33, 126, 123, null], "900 K": [-5, 30, 148, null]}, "c": {"300 K": [98, 171, 84, null], "600 K": [-8, 116, 155, null], "900 K": [54, 86, 185, null]}}, "conductivity_over_relaxation_time_1e18_per_ohm_m_s": {"300 K": [0.19, 1.1, 8.7, null], "600 K": [1.3, 1.7, 8.3, null], "900 K": [4.1, 4.2, 8.5, null]}, "conductivity_over_relaxation_time_by_axis_1e18_per_ohm_m_s": {"a": {"300 K": [0.23, 1.4, 10, null], "600 K": [1.6, 1.9, 9.4, null], "900 K": [4.7, 4.8, 9.5, null]}, "c": {"300 K": [0.1, 0.57, 5.9, null], "600 K": [0.93, 1.1, 6.0, null], "900 K": [2.9, 3.0, 6.6, null]}}, "undoped_seebeck_coefficient_microvolt_per_K": {"300 K": 33, "600 K": 8, "900 K": 5}, "undoped_seebeck_coefficient_with_scattering_by_density_of_states_microvolt_per_K": {"300 K": 221, "600 K": 128, "900 K": 102}, "undoped_seebeck_coefficient_by_axis_microvolt_per_K": {"a": {"300 K": 81, "600 K": 18, "900 K": -9}, "c": {"300 K": -134, "600 K": -24, "900 K": 50}}, "undoped_conductivity_over_relaxation_time_1e18_per_ohm_m_s": {"300 K": 0.13, "600 K": 1.3, "900 K": 4.1}, "undoped_conductivity_over_relaxation_time_by_axis_1e18_per_ohm_m_s": {"a": {"300 K": 0.15, "600 K": 1.5, "900 K": 4.7}, "c": {"300 K": 0.088, "600 K": 0.93, "900 K": 2.9}}, "undoped_carriers_of_each_sign_per_cm3": {"300 K": 6.6e+17, "600 K": 8.4e+18, "900 K": 3e+19}, "fermi_level_below_the_valence_band_top_eV": {"300 K": [-0.01, 0.06, 0.21, null], "600 K": [0.0, 0.03, 0.19, null], "900 K": [0.03, 0.04, 0.15, null]}, "conductivity_mass_in_electron_masses": {"300 K": [0.22, 0.25, 0.33, null], "600 K": [0.29, 0.29, 0.34, null], "900 K": [0.34, 0.34, 0.36, null]}, "seebeck_mass_in_electron_masses": {"300 K": [0.24, 0.29, 0.5, null], "600 K": [0.39, 0.41, 0.55, null], "900 K": [0.54, 0.54, 0.62, null]}, "highest_power_factor_over_relaxation_time_1e10_W_per_m_K2_s": {"300 K": 5.8, "600 K": 20, "900 K": 40}, "doping_at_that_power_factor_per_cm3": {"300 K": 5e+20, "600 K": 6e+20, "900 K": 7e+20}, "seebeck_coefficient_at_that_power_factor_microvolt_per_K": {"300 K": 39, "600 K": 69, "900 K": 93}, "with_a_coefficient_of_at_least_100_microvolt_per_K": {"highest_power_factor_over_relaxation_time_1e10_W_per_m_K2_s": {"300 K": 3.6, "600 K": 17, "900 K": 40}, "doping_at_that_power_factor_per_cm3": {"300 K": 4e+19, "600 K": 2e+20, "900 K": 6e+20}, "seebeck_coefficient_at_that_power_factor_microvolt_per_K": {"300 K": 100, "600 K": 101, "900 K": 101}}, "gap_of_these_bands_eV": 0.13}, "ground_state": {"method": "r²SCAN", "program": "dft", "energy_above_hull_meV_per_atom": 9, "magnetic_order": "none"}, "notes_on_the_results": {"notes": ["The undoped crystal's own electrons and holes change the coefficient by 10 μV/K or more up to 10¹⁸ per cm³ at 300 K, up to 10¹⁹ at 600 K and up to 10²⁰ at 900 K, and the second set's often at heavier doping and lower temperature too. Those values hang on the gap, and on giving electrons and holes the same relaxation time. r²SCAN usually makes a gap too narrow. HSE06 gives these bands a gap of 0.37 eV.", "The bands have a gap of 0.13 eV, against a gap of 0.20 eV without spin–orbit coupling. A narrow gap or an overlap can change much with the method, and these results with it.", "Within 0.3 eV of their top, the valence bands have maxima at Γ (one valley) and at Γ (one valley, 0.10 eV lower).", "A null Seebeck coefficient at one doping is where the Fermi level would lie over 0.5 eV beyond the gap, which wasn't calculated.", "The highest power factor is sought among the dopings of 10¹⁷ to 10²¹ per cm³ that give the coefficient the carriers' own sign, and leave the Fermi level within 0.5 eV of the gap. At 300, 600 and 900 K its coefficient is under 100 μV/K in size, so the carriers' own conduction of heat would leave a poor thermoelectric.", "The remaining notes are on the crystal's structure and ground state.", "In r²SCAN, a gap as narrow as this crystal's is often half the real one, or less."]}, "run_times": {"this_property": ["r²SCAN+SOC single point with band energies, 3 runs (5 atoms, 240 k-points): from 5 s (bands at 54 k-points) to 30 s (bands at 252 k-points) on 16 vCPUs, summing to 60 s.", "r²SCAN+SOC single point with band energies (5 atoms, 240 k-points, bands at 21 k-points): 29 s on 4 vCPUs (Intel Xeon).", "BoltzTraP2, band interpolation and Boltzmann transport (5 atoms, 12 bands, 486 irreducible k-points): 29 s on 4 vCPUs (AMD EPYC).", "BoltzTraP2, band interpolation and search for valleys (5 atoms, 12 bands, 486 irreducible k-points): 28 s on 4 vCPUs (AMD EPYC).", "Together these used 22 vCPU-minutes."]}}